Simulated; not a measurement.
{"formula": "Ag6ZnF8", "space_group": "R-3", "property": "phonon spectrum", "method": {"name": "harmonic phonons by finite displacements in r²SCAN", "program": "The DFT code for the forces and phonopy 4.13 for the interpolation, with our own scripts for the force constants and sums", "known_error": "In our tests of r²SCAN on insulators without moments, the highest optical frequency at Γ, without any longitudinal shift, was typically 1.3% from the measured one (91 crystals) and the entropy at 298 K 1.2% (62), with nine in ten within about 6 and 4%, but one soft polar mode was 30% too low."}, "notes": ["The force constants are from frozen waves at 4 distinct wavevectors, on a superlattice that is at least 12 Å across.", "The LO–TO splitting is from Born charges and ε∞ found by perturbation theory with r²SCAN.", "The sums over the modes are given whether or not the crystal survives to each temperature, and leave out anharmonicity and thermal expansion.", "An instability between the calculated wavevectors could be missed, as could a weak one to a uniform strain.", "The Debye temperature is that of a Debye spectrum with the same mean frequency, and can lie far from the usual one, which rests on the sound waves.", "The dispersion's lines are in the reciprocal axes of the conventional cell, and run from Γ up to the wave that doubles the primitive cell. A point with * is interpolated, which is least sure for the lowest branches, and can make a real mode imaginary. At ζ = 0 the longitudinal modes have their shift for that direction.", "Wavevectors q are in the reciprocal axes of the conventional cell.", "The remaining notes are on the crystal's structure and ground state.", "r²SCAN puts Cu's and Ag's filled d levels too high, so such a compound's gap is typically 1 to 2 eV too narrow, and can close."], "structure": {"cell": {"a": 7.089, "c": 14.156}, "sites": [["Ag", "18f", 0.0051, 0.4203, 0.0924], ["Zn", "3a", 0, 0, 0], ["F", "6c", 0, 0, 0.3476], ["F", "18f", 0.027, 0.2453, 0.9175]], "relaxed_in": "r²SCAN", "starting_structure": "a calculated one from the Alexandria database"}, "values": {"has_imaginary_modes": false, "highest_frequency_cm-1": 425, "optical_frequencies_at_gamma_cm-1": [46, 52, 52, 59, 59, 66, 66, 70, 71, 71, 82, 87, 104, 118, 118, 123, 141, 141, 141, 150, 150, 168, 168, 169, 193, 197, 197, 202, 213, 213, 220, 231, 248, 248, 270, 270, 287, 287, 347, 362, 362, 424], "frequencies_at_zone_boundary_cm-1": {"q = (1/2, 0, 1/2)": [36, 39, 45, 46, 52, 52, 53, 54, 58, 71, 76, 80, 82, 84, 96, 98, 100, 117, 123, 125, 138, 142, 154, 154, 169, 172, 176, 180, 187, 197, 206, 208, 220, 241, 244, 257, 267, 272, 281, 283, 302, 351, 359, 385, 425], "q = (0, 1/2, 1)": [37, 38, 41, 42, 49, 53, 59, 61, 64, 67, 73, 77, 80, 85, 94, 101, 103, 112, 120, 131, 133, 138, 153, 158, 161, 174, 182, 182, 184, 206, 208, 210, 217, 232, 241, 242, 262, 280, 281, 282, 321, 355, 366, 370, 424], "q = (0, 0, 3/2)": [40, 40, 42, 42, 43, 50, 50, 59, 66, 66, 68, 76, 76, 85, 94, 100, 100, 113, 121, 121, 121, 152, 160, 160, 182, 182, 185, 188, 200, 202, 202, 209, 209, 238, 238, 238, 255, 258, 258, 315, 315, 357, 357, 379, 423]}, "dispersion_cm-1": {"(ζ, 0, 0)": {"ζ = 0": [0, 0, 0, 46, 52, 52, 59, 64, 66, 66, 70, 71, 71, 82, 87, 104, 118, 118, 123, 141, 141, 150, 150, 154, 168, 169, 170, 193, 197, 197, 202, 213, 220, 231, 241, 248, 270, 270, 287, 287, 293, 347, 362, 392, 424], "ζ = 3/4*": [34, 39, 41, 46, 46, 51, 55, 57, 62, 69, 75, 78, 82, 88, 92, 94, 101, 110, 119, 128, 133, 148, 151, 158, 171, 175, 180, 188, 194, 199, 208, 212, 221, 225, 240, 248, 259, 267, 274, 299, 308, 358, 362, 375, 424], "ζ = 3/2": [37, 38, 41, 42, 49, 53, 59, 61, 64, 67, 73, 77, 80, 85, 94, 101, 103, 112, 120, 131, 133, 138, 153, 158, 161, 174, 182, 182, 184, 206, 208, 210, 217, 232, 241, 242, 262, 280, 281, 282, 321, 355, 366, 370, 424]}, "(ζ, ζ, 0)": {"ζ = 0": [0, 0, 0, 46, 52, 52, 59, 64, 66, 66, 70, 71, 71, 82, 87, 104, 118, 118, 123, 141, 141, 150, 150, 154, 168, 169, 170, 193, 197, 197, 202, 213, 220, 231, 241, 248, 270, 270, 287, 287, 293, 347, 362, 392, 424], "ζ = 1/3*": [34, 41, 44, 46, 49, 52, 54, 60, 66, 69, 72, 76, 80, 85, 90, 96, 110, 117, 120, 133, 137, 139, 147, 155, 166, 172, 173, 181, 189, 196, 204, 216, 224, 234, 246, 253, 264, 267, 281, 285, 312, 355, 365, 375, 425], "ζ = 1/2": [37, 38, 41, 42, 49, 53, 59, 61, 64, 67, 73, 77, 80, 85, 94, 101, 103, 112, 120, 131, 133, 138, 153, 158, 161, 174, 182, 182, 184, 206, 208, 210, 217, 232, 241, 242, 262, 280, 281, 282, 321, 355, 366, 370, 424]}, "(0, 0, ζ)": {"ζ = 0": [0, 0, 0, 46, 52, 52, 59, 59, 66, 66, 70, 71, 71, 86, 91, 104, 118, 118, 136, 141, 141, 141, 150, 150, 168, 168, 187, 197, 197, 201, 202, 213, 213, 231, 248, 248, 255, 270, 270, 287, 287, 362, 362, 379, 424], "ζ = 3/4*": [25, 25, 42, 42, 46, 55, 55, 60, 62, 62, 66, 76, 85, 85, 96, 103, 106, 106, 126, 126, 127, 149, 158, 158, 171, 171, 184, 198, 203, 204, 204, 215, 215, 234, 239, 239, 255, 268, 268, 298, 298, 361, 361, 379, 423], "ζ = 3/2": [40, 40, 42, 42, 43, 50, 50, 59, 66, 66, 68, 76, 76, 85, 94, 100, 100, 113, 121, 121, 121, 152, 160, 160, 182, 182, 185, 188, 200, 202, 202, 209, 209, 238, 238, 238, 255, 258, 258, 315, 315, 357, 357, 379, 423]}}, "density_of_states": {"bin_width_cm-1": 25, "percent_of_modes": [1, 10, 14, 10, 7, 8, 8, 8, 7, 6, 6, 4, 2, 0, 5, 1, 2, 0]}, "mean_frequency_cm-1": 165, "mean_frequency_by_element_cm-1": {"Ag": 85, "Zn": 189, "F": 223}, "debye_temperature_of_the_mean_frequency_K": 317, "widest_gap_cm-1": 31, "branch_groups": [{"branches": 41, "range_cm-1": [0, 321], "kinetic_energy_percent": {"F": 50, "Ag": 44}}, {"branches": 3, "range_cm-1": [347, 392], "kinetic_energy_percent": {"F": 83, "Zn": 17}}, {"branches": 1, "range_cm-1": [423, 425], "kinetic_energy_percent": {"F": 99}}], "zero_point_energy_meV_per_atom": 30.8, "vibrational_free_energy_meV_per_atom": {"50 K": 30, "100 K": 24, "200 K": 2, "298 K": -31, "600 K": -176, "1000 K": -427}, "vibrational_entropy_J_per_K_mol_atoms": {"50 K": 6.0, "100 K": 14.6, "200 K": 27.9, "298 K": 36.9, "600 K": 53.7, "1000 K": 66.3}, "isochoric_heat_capacity_J_per_K_mol_atoms": {"50 K": 9.0, "100 K": 16.1, "200 K": 21.6, "298 K": 23.3, "600 K": 24.5, "1000 K": 24.8}, "isochoric_specific_heat_at_298_K_J_per_g_K": 0.404, "mean_on_site_force_constant_N_per_m": {"Ag": 61, "Zn": 173, "F": 65}, "rms_displacement_along_one_axis_at_298_K_Å": {"Ag": 0.142, "Zn": 0.106, "F": 0.146}, "rms_displacement_along_one_axis_at_0_K_Å": {"Ag": 0.049, "Zn": 0.044, "F": 0.072}, "rms_displacement_by_axis_at_298_K_Å": {"Ag": {"c": 0.136, "perpendicular to c": 0.145}, "Zn": {"c": 0.103, "perpendicular to c": 0.108}, "F": {"c": 0.153, "perpendicular to c": 0.142}}}, "ground_state": {"method": "r²SCAN", "program": "dft", "energy_above_hull_meV_per_atom": 16, "magnetic_order": "none"}, "notes_on_the_results": {"notes": ["The optical frequencies at Γ are without the shift of the longitudinal modes, which takes none above the highest.", "The zone's boundary is listed only where a wave doubles the cell. The softest mode there has 85% of its kinetic energy on Ag and 11% on F. Ag moves furthest."]}, "run_times": {"this_property": ["r²SCAN single point, 74 runs: from 18 s (15 atoms, 288 k-points) to 75 s (30 atoms, 144 k-points) on 16 vCPUs, summing to 61 min.", "r²SCAN DFPT permittivity and Born charges with their ground state (15 atoms, 5×5×5 k-mesh, further k-points of its own for the field's response): 63 s on 16 vCPUs (AMD EPYC).", "phonopy, phonon spectrum and thermal properties from given force constants (15 atoms): 6 s on 4 vCPUs (Intel Xeon).", "phonopy, phonon density of states from given force constants (15 atoms): 2 s on 4 vCPUs (Intel Xeon).", "phonopy, phonon dispersion from given force constants (15 atoms): 1 s on 4 vCPUs (Intel Xeon).", "Together these used 16 vCPU-hours."]}}